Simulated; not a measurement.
{"formula": "Pr3Si2", "space_group": "P4/mbm", "property": "electric field gradients and quadrupole couplings", "method": {"name": "r²SCAN", "program": "our DFT code", "known_error": "These runs use our DFT code's usual PAW data, as the ground state did."}, "notes": ["The gradients are for atoms at rest. Vzz is the tensor's principal value of largest size. A site's number counts its element's sites in the structure's order.", "The gradients are those of the magnetic state, whose order, uneven filling of the orbitals or slight distortion can give a site a gradient or an asymmetry that the structure's symmetry forbids. Where it makes a site's atoms differ, the largest is given.", "In our tests on five metals of lanthanides with 4f in the core, each relaxed in both codes, our DFT code's and VASP's gradients at atoms other than the lanthanide and Pt differed by up to a quarter, and small ones and their asymmetries by more.", "The remaining notes are on the crystal's structure and ground state.", "Pr is calculated as trivalent, with its 4f electrons held in the core, so their moment and levels are left out. Its PAW file is pslibrary's, regenerated with an added f projector that was set by agreement with VASP."], "caution": "The crystal's structure or ground state is in some doubt; see the notes after the results.", "structure": {"cell": {"a": 7.865, "c": 4.402}, "sites": [["Pr", "2a", 0, 0, 0], ["Pr", "4h", 0.1767, 0.6767, 0.5], ["Si", "4g", 0.3903, 0.8903, 0]], "relaxed_in": "r²SCAN", "starting_structure": "a calculated one from the Materials Project"}, "values": {"sites": {"Pr1": {"Vzz_1e21_V_per_m2": null}, "Pr2": {"Vzz_1e21_V_per_m2": null}, "Si": {"Vzz_1e21_V_per_m2": 2.33, "asymmetry": 0.4, "Vzz_axis": "at right angles to c (towards a neighbouring Si)"}}}, "ground_state": {"method": "r²SCAN", "program": "our DFT code", "energy_above_hull_meV_per_atom": 0, "magnetic_order_without_4f_moments": "ferromagnetic"}, "notes_on_the_results": {"notes": ["In 10²¹ V/m², Vzz comes out as +13.3 (asymmetry 0.05) at Pr1 and +12.6 (asymmetry 0.26) at Pr2. That isn't given as a value, since the 4f electrons are frozen as a round shell, which leaves out their own gradient.", "The remaining notes are on the crystal's structure and ground state.", "DFT often gives a metal weak moments, outside its 4f shells, that the real one lacks, so this one's may not be real.", "In its magnetic order, a distortion shifts atoms by up to 0.01 Å, which is averaged out in the structure that is given."]}, "run_times": {"this_property": ["Our DFT code, r²SCAN single point with electric field gradients (10 atoms, 1,536 k-points, spin-polarised): 11 min on 16 vCPUs (Intel Xeon).", "Our DFT code, r²SCAN single point with electric field gradients on a coarser k-mesh as a check (10 atoms, 640 k-points, spin-polarised): 16 min on 4 vCPUs (Intel Xeon).", "Together these used 4.0 vCPU-hours."]}}